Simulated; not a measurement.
{"formula": "WMnAl", "space_group": "I4mm", "property": "electric field gradients and quadrupole couplings", "method": {"name": "r²SCAN", "program": "dft", "known_error": "In our tests on 74 crystals, none a known magnet or with a U, 83 quadrupole couplings lay typically 10% from the measured ones, but small ones can be far off, and in four salts with nearly degenerate d orbitals Fe's Mössbauer splittings were mostly 1.6 to 3 times too large."}, "notes": ["The gradients are for atoms at rest. Vzz is the tensor's principal value of largest size. A coupling is the size of eQVzz/h, for the isotope's tabulated quadrupole moment Q (Stone, IAEA, INDC(NDS)-0833, 2021).", "Spin–orbit coupling is left out, which can move the gradients at and beside W. In our tests it moved some heavy elements' by next to nothing, and Bi's in Bi₂Se₃ by over half.", "We haven't compared a gradient at W with measurement, so the known error doesn't cover it.", "The gradients are those of the magnetic state, whose order, uneven filling of the orbitals or slight distortion can give a site a gradient or an asymmetry that the structure's symmetry forbids. Where it makes a site's atoms differ, the largest is given. An NQR line leaves out the hyperfine field of that order, which would split it."], "caution": "Some of these results are doubtful; see the notes after them.", "values": {"sites": {"W": {"Vzz_1e21_V_per_m2": 8.81, "asymmetry": 0.03}, "Mn": {"Vzz_1e21_V_per_m2": -1.0, "asymmetry": 0.05, "isotope": "55Mn", "quadrupole_coupling_size_MHz": 8.01, "highest_NQR_line_MHz": 2.4}, "Al": {"Vzz_1e21_V_per_m2": -0.68, "asymmetry": 0.04, "Vzz_axis": "along c (towards a neighbouring W)", "isotope": "27Al", "quadrupole_coupling_size_MHz": 2.41, "highest_NQR_line_MHz": 0.723}}}, "structure": {"cell": {"a": 2.967, "c": 9.169}, "sites": [["W", "2a", 0, 0, 0], ["Mn", "2a", 0, 0, 0.3536], ["Al", "2a", 0, 0, 0.6911]], "relaxed_in": "r²SCAN", "starting_structure": "a calculated one from the Alexandria database"}, "ground_state": {"method": "r²SCAN", "program": "dft", "energy_above_hull_meV_per_atom": 206, "magnetic_order": "antiferromagnetic"}, "notes_on_the_results": {"notes": ["Among the atoms of Al, Vzz lies along 2 different directions.", "By Löwdin's projections, Al's p orbital along the axis of Vzz holds 0.87 electrons, and the two across it 0.80 each on average. These counts move charge from anions to cations, so they compare only between sites with like neighbours, and to about 0.03 electron. In our tests an imbalance of under 0.2 electron followed the gradient poorly.", "At W and Mn, a coarser mesh of k-points may change the gradient by up to a quarter, or by 0.04 × 10²¹ V/m² where it is small.", "The remaining notes are on the crystal's structure and ground state.", "DFT often gives a metal weak moments that the real one lacks, so this one's may not be real."]}, "run_times": {"this_property": ["r²SCAN single point with electric field gradients, 2 runs (12 atoms, spin-polarised): 48 s (576 k-points) and 65 s (1,152 k-points) on 16 vCPUs (AMD EPYC).", "r²SCAN single point (12 atoms, 2,048 k-points, spin-polarised): 2.1 min on 16 vCPUs (AMD EPYC).", "Together these used 65 vCPU-minutes."]}}